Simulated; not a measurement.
{"material": "amorphous Zr₀.₉Sc₀.₁O₁.₉₅ on GaN", "family": "amorphous insulators on GaN and silicon carbide", "design": {"channel": "GaN", "host": "Zr", "guest": "Sc", "share": 0.1, "nitrogen": 0}, "what": "one cell of amorphous Zr₀.₉Sc₀.₁O₁.₉₅", "formula": "Sc4Zr31O68", "method": "Quenched from the melt with the learned potential PET-MAD, which also gave the vibrations, and relaxed with its cell in r²SCAN (our DFT code). The gap with vibrations is from one snapshot, so its difference from the gap at rest is noisy. A gap is at Γ. It passes over one filled level for every 20 anions, and up to as many empty ones that are spread over fewer than ten atoms. The optical permittivity is from r²SCAN in VASP.", "check_against_measurements": {"summary": "Barriers for holes were compared with 18 photoemission values from three groups, mostly of simple oxides on GaN. A change of insulator within one group's values was 0.63 eV off, against 1.03 eV for predicting no change, but among the metal oxides alone it was hardly better than predicting no change. Barriers for electrons failed the same check (1.6 eV off, no better than no change), and oxynitrides, the interface's own dipole and the other properties are unchecked.", "properties": {"barrier for holes": {"bar": "missed, with an error in a change of 0.63 eV, where 0.5 was allowed and predicting no change gives 1.03", "least_change_taken_as_resolved": "0.65 eV"}}, "failed": {"barrier for electrons": "an error in a change of 1.63 eV, against a bar of 0.50 and 1.60 for predicting no change"}}, "known_limit": "Against 12 measured cases on GaN and SiC, ten of this method's conduction edges were within about 0.8 eV, as often high as low. MgO's was about 3 eV too low, and that of an oxide of Al and Ti 1.5 eV too high. So a change in the barrier for electrons between insulators was no better than predicting none.", "caveats": ["By our own rule, a cell is partly crystallised if its cations' strongest Bragg peak is over half a perfect crystal's. Glassy ones have 0.15 to 0.4 of it, and some lie between.", "The hybrid's gaps of these glasses can miss those of real films by about 2 eV either way. Silica's is 9.9 eV against a measured 8.9 (Afanas'ev and Stesmans, 2000), and MgO's barriers on GaN are 2.3 eV for holes and 0.1 for electrons, against a measured 1.2 and 2.8 (Supardan and colleagues, 2019)."], "quench_ps": 13.8, "partly_crystallised": false, "density_g_cm3": 4.897, "optical_permittivity_zz": 4.3, "gap_ev": {"r2scan": 4.302, "hse06": 5.395, "dielectric_dependent_pbe0": 5.996, "dielectric_dependent_pbe0_with_vibrations": 5.721}, "cations": {"Sc": {"anions_around": 6.75, "median_bond_angstrom": 2.157}, "Zr": {"anions_around": 6.484, "median_bond_angstrom": 2.137}}, "largest_force_left_ev_angstrom": 0.034, "structure_from_learned_potential": {"lattice_angstrom": [[11.161, 0.0, 0.0], [0.0, 11.161, 0.0], [0.0, 0.0, 11.161]], "sites_fractional": [["O", 0.2549, 0.7613, 0.0169], ["O", 0.1848, 0.8089, 0.4515], ["O", 0.3481, 0.6823, 0.8077], ["O", 0.8279, 0.7409, 0.1405], ["Zr", 0.7996, 0.5543, 0.1671], ["Zr", 0.8126, 0.8774, 0.2819], ["O", 0.8306, 0.5063, 0.9813], ["Zr", 0.6284, 0.5121, 0.909], ["O", 0.2363, 0.5306, 0.0256], ["O", 0.1508, 0.8494, 0.6748], ["Zr", 0.2171, 0.9432, 0.0631], ["O", 0.3601, 0.9663, 0.8519], ["Zr", 0.6595, 0.7921, 0.0404], ["O", 0.7235, 0.93, 0.4256], ["O", 0.5115, 0.5056, 0.7686], ["Zr", 0.4705, 0.9539, 0.2445], ["Zr", 0.1591, 0.1795, 0.5469], ["Zr", 0.9293, 0.1262, 0.1791], ["O", 0.0793, 0.583, 0.4954], ["Zr", 0.2947, 0.9265, 0.5573], ["O", 0.5336, 0.1143, 0.2565], ["Zr", 0.1473, 0.4693, 0.6207], ["O", 0.7456, 0.1532, 0.0318], ["Sc", 0.1727, 0.7326, 0.8386], ["O", 0.7637, 0.1541, 0.2677], ["O", 0.1325, 0.2997, 0.701], ["O", 0.1607, 0.348, 0.4707], ["O", 0.294, 0.319, 0.9151], ["O", 0.9217, 0.9054, 0.6107], ["O", 0.7977, 0.2228, 0.5351], ["Zr", 0.3926, 0.6508, 0.0904], ["O", 0.4268, 0.623, 0.4492], ["O", 0.1363, 0.5554, 0.785], ["Zr", 0.0204, 0.748, 0.5439], ["O", 0.6464, 0.3547, 0.9771], ["O", 0.4323, 0.4916, 0.2126], ["O", 0.4495, 0.2457, 0.0824], ["O", 0.6145, 0.3495, 0.324], ["O", 0.449, 0.5037, 0.9846], ["O", 0.7624, 0.5371, 0.7606], ["Zr", 0.8321, 0.3174, 0.9765], ["Zr", 0.9356, 0.8356, 0.9975], ["Zr", 0.7906, 0.5335, 0.5726], ["Sc", 0.3346, 0.7453, 0.3526], ["O", 0.4956, 0.7506, 0.975], ["O", 0.0939, 0.8973, 0.9106], ["O", 0.8691, 0.4558, 0.4187], ["Zr", 0.3925, 0.1314, 0.9412], ["O", 0.9973, 0.1187, 0.5975], ["Zr", 0.4712, 0.6202, 0.6299], ["Zr", 0.3328, 0.3853, 0.104], ["O", 0.6442, 0.8962, 0.1872], ["O", 0.0244, 0.6689, 0.9604], ["O", 0.9634, 0.7187, 0.7365], ["O", 0.1883, 0.3693, 0.2106], ["O", 0.5409, 0.1463, 0.8436], ["O", 0.6104, 0.7387, 0.7163], ["O", 0.8693, 0.9614, 0.1163], ["Zr", 0.8199, 0.0374, 0.5251], ["Zr", 0.7882, 0.3006, 0.3724], ["O", 0.9458, 0.4526, 0.6534], ["O", 0.9776, 0.375, 0.8668], ["O", 0.824, 0.7019, 0.5631], ["Sc", 0.9337, 0.2705, 0.7001], ["O", 0.631, 0.9129, 0.8954], ["O", 0.7233, 0.997, 0.6796], ["O", 0.9619, 0.7961, 0.3749], ["O", 0.9893, 0.2403, 0.0492], ["Zr", 0.4676, 0.8351, 0.8137], ["Zr", 0.701, 0.0817, 0.8508], ["O", 0.644, 0.6089, 0.0692], ["O", 0.2755, 0.0872, 0.6404], ["O", 0.2701, 0.8984, 0.2357], ["O", 0.4105, 0.9128, 0.4149], ["O", 0.247, 0.6432, 0.2372], ["O", 0.9698, 0.2656, 0.3122], ["Zr", 0.9367, 0.557, 0.8307], ["O", 0.7958, 0.2345, 0.8085], ["O", 0.9874, 0.5404, 0.2065], ["Zr", 0.6235, 0.2345, 0.1594], ["O", 0.7933, 0.7441, 0.9091], ["Zr", 0.1155, 0.6401, 0.1211], ["O", 0.3214, 0.5046, 0.6432], ["O", 0.9318, 0.0154, 0.345], ["O", 0.3977, 0.003, 0.0778], ["O", 0.0656, 0.818, 0.1438], ["O", 0.464, 0.7507, 0.2227], ["Zr", 0.0993, 0.9223, 0.3168], ["Zr", 0.0285, 0.9746, 0.7496], ["Zr", 0.0625, 0.4148, 0.3287], ["Zr", 0.7788, 0.8111, 0.7291], ["O", 0.0955, 0.0445, 0.1742], ["Sc", 0.3367, 0.4983, 0.8382], ["O", 0.4081, 0.8088, 0.6339], ["O", 0.6122, 0.5187, 0.5356], ["O", 0.8755, 0.9431, 0.8466], ["O", 0.2096, 0.112, 0.9745], ["O", 0.7849, 0.3663, 0.1672], ["Zr", 0.1176, 0.255, 0.9079], ["O", 0.1784, 0.0418, 0.4334], ["Zr", 0.5495, 0.522, 0.3531], ["O", 0.6952, 0.603, 0.3056], ["O", 0.0216, 0.1381, 0.8191]]}, "structure_after_r2scan": {"lattice_angstrom": [[10.933, -0.003, 0.235], [-0.003, 11.413, -0.218], [0.235, -0.218, 11.141]], "sites_fractional": [["O", 0.2596, 0.7565, 0.0118], ["O", 0.1937, 0.8087, 0.4465], ["O", 0.349, 0.6795, 0.7928], ["O", 0.8194, 0.7489, 0.1466], ["Zr", 0.7948, 0.5539, 0.1633], ["Zr", 0.8189, 0.8896, 0.2807], ["O", 0.8342, 0.5091, 0.9806], ["Zr", 0.6286, 0.5361, 0.8977], ["O", 0.2326, 0.5333, 0.0258], ["O", 0.1621, 0.8249, 0.673], ["Zr", 0.2285, 0.9387, 0.0533], ["O", 0.3459, 0.9485, 0.8839], ["Zr", 0.6459, 0.7894, 0.0607], ["O", 0.7288, 0.9325, 0.4317], ["O", 0.5097, 0.5142, 0.7621], ["Zr", 0.4673, 0.9653, 0.2492], ["Zr", 0.1596, 0.1778, 0.5449], ["Zr", 0.9505, 0.1303, 0.1841], ["O", 0.0808, 0.5759, 0.4891], ["Zr", 0.2949, 0.917, 0.5618], ["O", 0.5156, 0.126, 0.2822], ["Zr", 0.1502, 0.4631, 0.6141], ["O", 0.7068, 0.1637, 0.025], ["Sc", 0.1723, 0.7256, 0.833], ["O", 0.7671, 0.1602, 0.2597], ["O", 0.1441, 0.2996, 0.6976], ["O", 0.1547, 0.3425, 0.4664], ["O", 0.2922, 0.3169, 0.918], ["O", 0.9479, 0.9125, 0.6142], ["O", 0.7782, 0.2084, 0.5383], ["Zr", 0.3928, 0.647, 0.0803], ["O", 0.4301, 0.634, 0.4486], ["O", 0.1394, 0.5459, 0.7865], ["Zr", 0.0272, 0.7474, 0.5395], ["O", 0.6496, 0.3733, 0.9205], ["O", 0.434, 0.4949, 0.2147], ["O", 0.4511, 0.2534, 0.0842], ["O", 0.6115, 0.3423, 0.3439], ["O", 0.4459, 0.4986, 0.9797], ["O", 0.7689, 0.5564, 0.7579], ["Zr", 0.8109, 0.3188, 0.9711], ["Zr", 0.9312, 0.8382, 0.9979], ["Zr", 0.7928, 0.5413, 0.5729], ["Sc", 0.3485, 0.748, 0.3422], ["O", 0.5095, 0.7209, 0.9519], ["O", 0.0982, 0.8902, 0.9096], ["O", 0.8644, 0.4483, 0.4231], ["Zr", 0.3904, 0.1367, 0.9486], ["O", 0.9911, 0.1404, 0.5735], ["Zr", 0.4682, 0.6297, 0.6322], ["Zr", 0.3318, 0.3923, 0.1025], ["O", 0.6471, 0.9152, 0.1974], ["O", 0.0237, 0.6708, 0.962], ["O", 0.9699, 0.7109, 0.7367], ["O", 0.1832, 0.3791, 0.2105], ["O", 0.528, 0.1173, 0.8293], ["O", 0.6156, 0.7384, 0.7191], ["O", 0.8764, 0.973, 0.1151], ["Zr", 0.8234, 0.0314, 0.5387], ["Zr", 0.7851, 0.2898, 0.3858], ["O", 0.9457, 0.4473, 0.652], ["O", 0.9692, 0.3672, 0.8625], ["O", 0.8333, 0.7066, 0.5618], ["Sc", 0.9298, 0.2705, 0.7], ["O", 0.6203, 0.9128, 0.9215], ["O", 0.7258, 0.9768, 0.6875], ["O", 0.9707, 0.8039, 0.3757], ["O", 0.9772, 0.234, 0.0427], ["Zr", 0.4721, 0.8368, 0.8225], ["Zr", 0.6969, 0.0701, 0.858], ["O", 0.639, 0.6074, 0.0771], ["O", 0.2201, 0.0542, 0.665], ["O", 0.2794, 0.8948, 0.2303], ["O", 0.4191, 0.9055, 0.4146], ["O", 0.2502, 0.6525, 0.2311], ["O", 0.9673, 0.2725, 0.3092], ["Zr", 0.9422, 0.5523, 0.8319], ["O", 0.796, 0.2125, 0.8065], ["O", 0.9834, 0.5462, 0.2109], ["Zr", 0.6123, 0.2304, 0.1796], ["O", 0.7858, 0.7462, 0.9172], ["Zr", 0.1114, 0.6482, 0.1226], ["O", 0.3254, 0.5008, 0.6317], ["O", 0.9395, 0.0208, 0.3472], ["O", 0.3987, 0.0227, 0.0877], ["O", 0.066, 0.8254, 0.1439], ["O", 0.477, 0.7643, 0.194], ["Zr", 0.1098, 0.9254, 0.3174], ["Zr", 0.054, 0.9722, 0.7555], ["Zr", 0.0552, 0.4256, 0.3358], ["Zr", 0.7883, 0.8027, 0.7364], ["O", 0.1133, 0.047, 0.1771], ["Sc", 0.3358, 0.4917, 0.8321], ["O", 0.4203, 0.8257, 0.643], ["O", 0.614, 0.5256, 0.5394], ["O", 0.88, 0.9393, 0.851], ["O", 0.2043, 0.1108, 0.9661], ["O", 0.7564, 0.3749, 0.1543], ["Zr", 0.1126, 0.2504, 0.9044], ["O", 0.2016, 0.0413, 0.4327], ["Zr", 0.5462, 0.5125, 0.3604], ["O", 0.6901, 0.5948, 0.3102], ["O", 0.022, 0.1376, 0.8044]]}, "run_times": ["r²SCAN and HSE06 on the channel's crystal in our DFT code (4 atoms): 11 s on 16 vCPUs (Intel Xeon).", "melt, quench and vibrations of the glass with PET-MAD, 6 runs (103 atoms): 1,187 to 2,094 s each on 4 vCPUs (AMD EPYC, Intel Xeon).", "r²SCAN relaxation of the glass in our DFT code, 6 runs (103 atoms): 127 to 1,680 s each on 16 vCPUs (AMD EPYC, Intel Xeon).", "levels of the glass in our DFT code, once with HSE06 and twice with dielectric-dependent PBE0, 6 runs (103 atoms): 206 to 635 s each on 16 vCPUs (AMD EPYC, Intel Xeon).", "melt and quench of the insulator on the channel with PET-MAD, 10 runs (283 atoms): 643 to 2,051 s each on 16 vCPUs (AMD EPYC, Intel Xeon).", "r²SCAN relaxation of the stack in our DFT code, 10 runs (373 atoms): 354 to 1,559 s each on 16 vCPUs (AMD EPYC, Intel Xeon)."]}